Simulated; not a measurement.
{"formula": "YAsO4", "space_group": "I4_1/amd", "property": "relaxed structure and ground state", "method": {"name": "vdW-DF3-opt2", "program": "VASP 6.6.1", "in_general": "The crystal is relaxed with density functional theory in VASP, a plane-wave PAW code, using vdW-DF3-opt2, a nonlocal van der Waals functional, with spin. DFT starts from a learned potential's guess (PET-MAD or PET-OMat) where that lies near the starting structure, and from the starting structure too where the guess goes far. A few collinear magnetic orders are tried wherever a moment survives, and the relaxation keeps the starting symmetry unless such an order lowers it. All this is at 0 K, for perfectly ordered crystals, without zero-point energy, spin–orbit coupling or a Hubbard U. VASP gives the energies, forces and stresses, and our own optimiser moves the atoms and the cell, with the stress corrected for the finite cutoff."}, "structure": {"origin_choice": 2, "cell": {"a": 7.068, "c": 6.318}, "sites": [["Y", "4a", 0, 0.75, 0.125], ["As", "4b", 0, 0.25, 0.375], ["O", "16h", 0, 0.068, 0.1989]], "relaxed_in": "vdW-DF3-opt2", "starting_structure": "a calculated one from the Materials Project", "before_relaxation": {"space_group": "I4_1/amd", "origin_choice": 2, "cell": {"a": 7.068, "c": 6.311}, "sites": [["Y", "4a", 0, 0.75, 0.125], ["As", "4b", 0, 0.25, 0.375], ["O", "16h", 0, 0.0682, 0.2]]}}, "values": {"volume_Å3_per_atom": 13.15, "density_g_per_cm3": 4.79, "formation_energy_eV_per_atom": -2.563, "band_gap_eV": 3.93, "least_direct_gap_eV": 3.93, "magnetic_order": "none"}, "notes_on_the_results": {"notes": ["Relaxed YAsO₄: space group I4_1/amd, 12 atoms in the primitive cell, 13.15 Å³ per atom, 4.79 g/cm³", "Neighbours: Y has 8 O (4 at 2.30 and 4 at 2.42 Å). As has 4 O at 1.70 Å [AsO₄ tetrahedron, angles 98 to 115°]. O has 1 As at 1.70 Å and 2 Y at 2.30 and 2.42 Å. The shortest Y–Y distance is 3.87 Å.", "Formation energy: −2.563 eV per atom, from hcp Y (space group P6_3/mmc), grey As (space group R-3m) and O₂ molecules.", "Magnetism: no moments survive from a start with parallel spins.", "Band gap (vdW-DF3-opt2): 3.93 eV, direct, at Γ."]}, "run_times": {"this_calculation": ["VASP, vdW-DF3-opt2 single point, 2 runs (12 atoms): 40 s (3×3×3 k-mesh, spin-polarised, light settings) and 1.7 min (5×5×5 k-mesh) on 16 vCPUs.", "The learned potential PET-OMat, finite-difference Hessian to precondition DFT's relaxation (12 atoms): 9 s on 4 vCPUs (AMD EPYC).", "VASP, vdW-DF3-opt2 relaxation (12 atoms, 3×3×3 k-mesh, 4 steps): 96 s on 16 vCPUs (AMD EPYC).", "VASP, vdW-DF3-opt2 single point with band energies (12 atoms, 4×4×4 k-mesh, bands at 79 k-points): 2.1 min on 16 vCPUs (Intel Xeon).", "Together these used 98 vCPU-minutes."]}}